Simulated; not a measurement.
{"formula": "AgC6F5", "space_group": "Cmcm", "property": "surface energy and band edges", "of": {"face": "(1 1 0)", "termination": "F, with F at 0.91 Å, C at 1.32 Å, CF at 1.75 Å and C at 2.23 Å beneath it as cut"}, "method": {"name": "r²SCAN+rVV10 on a slab, with HSE06 for the band edges that are marked so", "program": "dft", "known_error": "In our tests on ten faces, ionisation energies were on average 0.4 eV off in HSE06 and 0.8 in r²SCAN, and up to 1.1 and 1.7 too low (MgO), and seven faces' affinities 0.3 and 0.4 eV off on average, and up to 0.9 and 1.2; the surface energy is untested."}, "notes": ["Layers, chains or molecules can stay where the learned potential left them, with forces under the limit, so the outer atoms' moves are unsure.", "The cut isn't flat, but goes round some atoms.", "The cut breaks no bond between nearest neighbours.", "The slab is bare and stoichiometric. A learned potential (PET-OMat) chose its cut and starting positions, from which r²SCAN+rVV10 relaxed it, with its middle held. A reconstruction may have been missed.", "The remaining notes are on the crystal's structure and ground state.", "r²SCAN+rVV10 puts Cu's and Ag's filled d levels too high, so such a compound's gap is typically 1 to 2 eV too narrow, and can close."], "values": {"surface_energy_J_per_m2": 0.17, "ionisation_energy_eV": 6.58, "electron_affinity_eV": 3.43, "ionisation_energy_hse06_eV": 7.17, "electron_affinity_hse06_eV": 3.17, "gap_at_face_eV": 3.15, "tensile_surface_stress_averaged_over_directions_N_per_m": 0.0, "outer_atoms_move_out_from_slab_middle_A": {"F": -0.01}}, "structure": {"cell": {"a": 9.677, "b": 11.279, "c": 5.517}, "sites": [["Ag", "4a", 0, 0, 0], ["C", "4c", 0, 0.1503, 0.25], ["C", "4c", 0, 0.4008, 0.25], ["C", "8g", 0.1216, 0.2168, 0.25], ["C", "8g", 0.1239, 0.3393, 0.25], ["F", "4c", 0, 0.5186, 0.25], ["F", "8g", 0.2429, 0.3996, 0.25], ["F", "8g", 0.245, 0.1619, 0.25]], "relaxed_in": "r²SCAN+rVV10", "starting_structure": "a measured one from the Crystallography Open Database", "slab": {"atoms": 72, "thickness_A": 22.0, "surface_cell": {"a": 5.52, "b": 7.43, "gamma": 90.0}}}, "ground_state": {"method": "r²SCAN+rVV10", "program": "dft", "energy_above_hull_meV_per_atom": 391, "magnetic_order": "none"}, "run_times": {"this_property": ["The learned potential PET-OMat, first guess at the structure, which DFT may not use (24 atoms): 10 s on 4 vCPUs (Intel Xeon).", "The learned potential PET-OMat, screening and relaxations of candidate slabs, 3 runs (at most 128 atoms): from 1.8 min (1 face) to 7.2 min (12 faces) on 16 vCPUs (Intel Xeon), summing to 14 min.", "r²SCAN+rVV10 relaxation in a fixed cell, 6 runs (cell with vacuum): from 24 s (48 atoms, 9 k-points, 5 steps) to 64 s (144 atoms, 3 k-points, 6 steps) on 16 vCPUs (AMD EPYC), summing to 4.0 min.", "r²SCAN+rVV10 single point, 9 runs (cell with vacuum): from 9 s (48 atoms, 6 k-points) to 1.7 min (144 atoms, 8 k-points) on 16 vCPUs (AMD EPYC), summing to 5.5 min.", "r²SCAN+rVV10 single point, 3 runs (24 atoms): from 18 s (40 k-points) to 24 s (64 k-points) on 4 vCPUs (AMD EPYC), summing to 61 s.", "r²SCAN+rVV10 single point with band energies, 3 runs (cell with vacuum): from 72 s (72 atoms, 12 k-points, bands at 22 k-points) to 2.1 min (144 atoms, 8 k-points, bands at 18 k-points) on 16 vCPUs (AMD EPYC), summing to 4.9 min.", "r²SCAN+rVV10 single point with band energies, 2 runs (24 atoms, bands at 1 k-point): 13 s (16 k-points) and 16 s (36 k-points) on 4 vCPUs (AMD EPYC).", "HSE06 single point with band energies (24 atoms, 16 k-points, bands at 2 k-points): 18 s on 16 vCPUs (AMD EPYC).", "HSE06 single point, 2 runs (6 k-points, cell with vacuum): 8.6 min (48 atoms) and 17 min (72 atoms) on 16 vCPUs (AMD EPYC).", "HSE06 single point (96 atoms, 3 k-points, cell with vacuum): 54 min on 32 vCPUs (AMD EPYC).", "Together these used 43 vCPU-hours.", "These runs were for 3 cuts of its faces together."]}}